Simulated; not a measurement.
{"formula": "Mn5S8", "space_group": "C2/m", "property": "relaxed structure and formation energy", "method": {"name": "r²SCAN", "program": "dft", "known_error": "On magnetic metals in our tests, it missed measured formation enthalpies by 0.08 eV per atom and volumes by 2% on average. Its competing phases and elements may have used any of our builds. Put on one zero, their energies agreed within 0.13 meV per atom in nine of ten, but about one magnetic run in fifty ended in another state."}, "notes": ["A learned potential took the relaxation's first steps, and DFT finished it. No distortion of lower symmetry was looked for, except any that an order of spins or orbitals brings, so the crystal may be unstable against one.", "The hull is built from a list of measured and predicted phases of these elements, in the same method. Most of those were relaxed by a learned potential and then loosely by DFT, which in a few left the potential's cell as it was.", "In our tests the cohesive energies of 22 transition metals missed by 0.4 eV per atom on average, and a compound carries its elements' errors in proportion.", "The states at the Fermi level are averaged over about 0.1 eV.", "A label such as Mn1 counts that element's sites, in the structure's order.", "The formation energy is relative to antiferromagnetic δ-Mn (lower in r²SCAN than its usual form) and orthorhombic S₈.", "Without a U, r²SCAN can turn an insulating sulfide or selenide with moments into a metal, as r²SCAN did GaV₄S₈ in our tests, though most such metals had no gap in HSE06 either.", "r²SCAN can give a metal moments that are too large, or that the real one lacks, and can choose the wrong order.", "r²SCAN's large moments on Mn made several metals' volumes over 5% too large in our tests."], "caution": "Some of these results are doubtful; see the notes after them.", "structure": {"cell": {"a": 11.67, "b": 6.833, "c": 8.231, "beta": 133.47}, "sites": [["Mn", "2a", 0, 0, 0], ["Mn", "4h", 0, 0.2577, 0.5], ["Mn", "4i", 0.2613, 0, 0.008], ["S", "4i", 0.0192, 0, 0.3225], ["S", "4i", 0.4707, 0, 0.6709], ["S", "8j", 0.2155, 0.2463, 0.1658]], "relaxed_in": "r²SCAN", "before_relaxation": {"source": "a guess, made by putting other elements into another crystal's structure, and relaxing or resizing it with learned potentials", "space_group": "C2/m", "cell": {"a": 11.265, "b": 6.944, "c": 8.157, "beta": 132.6}, "sites": [["Mn", "2a", 0, 0, 0], ["Mn", "4h", 0, 0.2643, 0.5], ["Mn", "4i", 0.2755, 0, 0.0114], ["S", "4i", 0.0065, 0, 0.3138], ["S", "4i", 0.4552, 0, 0.6594], ["S", "8j", 0.2128, 0.2391, 0.1718]]}}, "values": {"formation_energy_eV_per_atom": -0.85, "energy_above_hull_meV_per_atom": 36, "cohesive_energy_eV_per_atom": 3.91, "band_gap_eV": 0.0, "states_at_fermi_level_per_eV_per_atom": 0.36, "unenhanced_sommerfeld_coefficient_mJ_per_K2_per_mol_of_atoms": 0.86, "density_g_per_cm3": 3.7, "volume_Å3_per_atom": 18.32, "magnetic_order": "ferrimagnetic", "kind_of_order_is_decided_in_this_method": false, "net_moment_μB_per_formula_unit": 9.0, "dimensions_of_bonding": 3, "is_polar": false, "nearest_neighbours_Å": {"Mn–S": 2.32}, "neighbours": {"Mn1": "6 S at 2.51 Å and 2 Mn at 3.01 Å [MnS₆ octahedron, angles 84 to 96°]", "Mn2": "6 S (2 at 2.34, 2 at 2.40 and 2 at 2.45 Å) [MnS₆ octahedron, angles 85 to 93°]", "Mn3": "6 S at 2.32 to 2.42 Å and 1 Mn at 3.01 Å [MnS₆ octahedron, angles 87 to 94°]", "S1": "4 Mn (2 at 2.40, 1 at 2.42 and 1 at 2.51 Å)", "S2": "3 Mn (1 at 2.32 and 2 at 2.34 Å)", "S3": "4 Mn at 2.38 to 2.51 Å"}, "lowest_mixture_of_other_formulas": [{"formula": "MnS2", "space_group": "P-3m1", "share_of_atoms": 0.692, "formation_energy_eV_per_atom": -0.782, "structure_is_by_analogy": true}, {"formula": "MnS", "space_group": "F-43m", "share_of_atoms": 0.308, "formation_energy_eV_per_atom": -1.12, "structure_is_from": "the Materials Project"}], "energy_above_that_mixture_meV_per_atom": 36}, "notes_on_the_results": {"notes": ["Through its 6 S, Mn1 shares faces with 2 Mn, and corners with 12 Mn (Mn–S–Mn 130 to 133°). Through its 6 S, Mn2 shares edges with 6 Mn, and corners with 4 Mn (Mn–S–Mn 132 to 133°). Through its 6 S, Mn3 shares a face with 1 Mn, edges with 6 Mn, and corners with 2 Mn (Mn–S–Mn 130°).", "The MnS in the mixture lies 45 meV per atom below its usual form, which is in space group Fm-3m (COD 9008675).", "Another structure of this formula, one built by analogy in space group P-1, lies 3 meV per atom above the crystal, which counts as a tie, and has nearly the same volume.", "The relaxed crystal is itself among the listed phases, one built by analogy with a form of V₅S₈.", "The magnetic order is undecided, since the lowest states are too close to rank with confidence.", "Against the structure on which the magnetic orders were first compared, the lowest one's relaxation strains the crystal by up to 1.6% and shifts atoms by up to 0.07 Å."]}, "run_times": {"relaxation_and_ground_state": ["The learned potential PET-OMat, first guess at the structure, which DFT may not use (13 atoms): 8 s on 4 vCPUs (Intel Xeon).", "r²SCAN single point (13 atoms, 45 k-points, spin-polarised): 13 s on 4 vCPUs (AMD EPYC).", "r²SCAN single point, 28 runs (spin-polarised): from 9 s (13 atoms, 192 k-points, light settings) to 42 s (26 atoms, 180 k-points) on 16 vCPUs (AMD EPYC), summing to 8.6 min.", "r²SCAN relaxation, 5 runs (spin-polarised): from 31 s (13 atoms, 180 k-points, 7 steps) to 1.8 min (26 atoms, 96 k-points, 10 steps) on 16 vCPUs (AMD EPYC), summing to 4.8 min.", "r²SCAN single point with band energies, 2 runs (13 atoms, 360 k-points, spin-polarised): 20 s (bands at 15 k-points) and 37 s (bands at 242 k-points) on 16 vCPUs (AMD EPYC).", "Together these used 3.8 vCPU-hours."]}}